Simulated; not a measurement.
{"formula": "Ca3TeSe2", "space_group": "Immm", "property": "band gap under pressure", "method": {"name": "r²SCAN+rVV10, from cells of slightly less and more volume with the shape and atoms relaxed, at 0 K", "program": "dft", "known_error": "In our tests of r²SCAN on nine mostly stiff crystals without moments, the gap's dE/d ln V was on average 1.0 eV from the measured one and its dE/dP 7 meV per GPa, though a soft crystal's error per GPa can be many times that."}, "notes": ["The slopes leave out spin–orbit coupling, which can change them.", "The remaining notes are on the crystal's structure and ground state.", "The gap in r²SCAN+rVV10 is typically 20 to 30% too narrow, by our tests.", "With spin–orbit coupling a gap in r²SCAN+rVV10 is usually too narrow, so it needn't be nearer the real one than the gap without."], "values": {"gap_slope_with_pressure_meV_per_GPa": -55.8, "gap_slope_with_log_volume_eV": 2.73, "least_direct_gap_slope_with_log_volume_eV": 1.68, "hydrostatic_bulk_modulus_GPa": 48.8}, "structure": {"cell": {"a": 4.271, "b": 6.082, "c": 12.859}, "sites": [["Ca", "2a", 0, 0, 0], ["Ca", "4i", 0, 0, 0.3222], ["Te", "2d", 0.5, 0, 0.5], ["Se", "4j", 0.5, 0, 0.1651]], "relaxed_in": "r²SCAN+rVV10", "starting_structure": "a calculated one from the Alexandria database"}, "ground_state": {"method": "r²SCAN+rVV10", "program": "dft", "energy_above_hull_meV_per_atom": 25, "band_gap_eV": 2.04, "band_gap_with_spin_orbit_eV": 1.89, "magnetic_order": "none"}, "notes_on_the_results": {"notes": ["With 2% less and more volume (steps of 0.02 in ln V), and the shape and atoms relaxed, the pressure changes by +1.02 and −0.94 GPa, which is a bulk modulus of 48.8 GPa. Each 1% of volume changes a by 0.33%, b by 0.34% and c by 0.33%.", "The r²SCAN+rVV10 gap changes by −56 meV when squeezed and by +53 meV when stretched, so dE/d ln V is 2.73 eV and dE/dP is −55.8 meV per GPa.", "The least direct gap changes by −35 meV when squeezed and by +32 meV when stretched, so its dE/d ln V is 1.68 eV and its dE/dP is −34.5 meV per GPa."]}, "run_times": {"this_property": ["r²SCAN+rVV10 relaxation in a fixed cell, 6 runs (6 atoms, 240 k-points): from 5 s (1 step) to 8 s (2 steps) on 16 vCPUs, summing to 38 s.", "r²SCAN+rVV10 single point with band energies, 3 runs (6 atoms, 72 k-points): from 10 s (bands at 58 k-points) to 10 s (bands at 46 k-points) on 4 vCPUs (AMD EPYC), summing to 30 s.", "Together these used 12 vCPU-minutes."]}}